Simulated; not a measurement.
{"formula": "ZrNI", "space_group": "Pmmn", "property": "Raman spectrum", "method": {"name": "harmonic modes at Γ, from force constants by displacements in r²SCAN+rVV10, and Born charges and Raman tensors by perturbation theory in r²SCAN, with Placzek's formula for a powder's areas at 532 nm and 300 K, off resonance", "program": "The DFT code, with our own scripts for the modes, their symmetries and their areas", "known_error": "In our tests on 40 insulators, half of 110 measured Raman lines were met within 1.4%, and nine in ten within 7%; the line of largest area was the one that is measured strongest in 8 of 10 crystals (whose spectra we took from memory), and no efficiency was set against a measured one."}, "notes": ["Strongest means of largest area. Widths aren't calculated, and a narrow line may stand taller.", "Only a few kinds of bond are examined in naming a mode's motion, so it may also stretch others.", "Wavevectors q are in the reciprocal axes of the conventional cell.", "The values leave out spin–orbit coupling.", "The remaining notes are on the crystal's structure and ground state.", "The gap in r²SCAN+rVV10 is typically 20 to 30% too narrow, by our tests.", "With spin–orbit coupling a gap in r²SCAN+rVV10 is usually too narrow, so it needn't be nearer the real one than the gap without."], "caution": "Some of these results are doubtful; see the notes after them.", "values": {"lines_allowed_by_symmetry": 9, "strongest_line_cm-1": 113, "strongest_line_percent_of_area": 39, "strongest_line_efficiency_1e-9_per_cm_per_sr": 920, "total_efficiency_1e-9_per_cm_per_sr": 2300, "lines": [{"frequency_cm-1": 40, "symmetry": "B3g", "area_percent_of_strongest": null, "kinetic_energy_and_motion": "I 100%"}, {"frequency_cm-1": 71, "symmetry": "B2g", "area_percent_of_strongest": "<1", "kinetic_energy_and_motion": "I 99%"}, {"frequency_cm-1": 113, "symmetry": "Ag", "area_percent_of_strongest": 100, "kinetic_energy_and_motion": "I 93%"}, {"frequency_cm-1": 181, "symmetry": "B2g", "area_percent_of_strongest": "<1", "kinetic_energy_and_motion": "Zr 99%"}, {"frequency_cm-1": 199, "symmetry": "B3g", "area_percent_of_strongest": 34, "kinetic_energy_and_motion": "Zr 100%"}, {"frequency_cm-1": 282, "symmetry": "Ag", "area_percent_of_strongest": 20, "kinetic_energy_and_motion": "Zr 93%"}, {"frequency_cm-1": 412, "symmetry": "Ag", "area_percent_of_strongest": 70, "kinetic_energy_and_motion": "N 99%"}, {"frequency_cm-1": 597, "symmetry": "B2g", "area_percent_of_strongest": 7, "kinetic_energy_and_motion": "N 100%; stretches Zr–N"}, {"frequency_cm-1": 637, "symmetry": "B3g", "area_percent_of_strongest": 24, "kinetic_energy_and_motion": "N 100%; stretches Zr–N"}], "optical_modes_by_where_symmetry_allows_them": {"Raman": "3Ag + 3B2g + 3B3g", "infrared": "2B1u + 2B2u + 2B3u"}, "mean_electronic_permittivity": 5.96}, "structure": {"origin_choice": 2, "cell": {"a": 3.746, "b": 4.1, "c": 9.475}, "sites": [["Zr", "2a", 0.25, 0.25, 0.0902], ["N", "2b", 0.25, 0.75, 0.0246], ["I", "2b", 0.25, 0.75, 0.6668]], "relaxed_in": "r²SCAN+rVV10", "starting_structure": "a calculated one from the Materials Project"}, "ground_state": {"method": "r²SCAN+rVV10", "program": "dft", "energy_above_hull_meV_per_atom": 0, "magnetic_order": "none"}, "notes_on_the_results": {"notes": ["Its lines under 50 cm⁻¹ aren't counted among the strongest, in the shares or in the efficiencies. They lie close to the laser's own line, and their areas go nearly as the inverse square of an unsure frequency. As calculated, and in percent of the strongest line above 50 cm⁻¹, the area is 39 at 40 cm⁻¹.", "The line at 412 cm⁻¹ is 70% as strong as the strongest, so the calculation's error could make them change places.", "In the vibration at 113 cm⁻¹, with the largest move of an atom taken as 0.1 Å, the first-order changes of length include +0.05 Å for Zr–I (2.97 Å long).", "With a least direct gap of only 1.66 eV in r²SCAN+rVV10, the Raman strengths are rough, and in our test a gap of 1.2 eV gave ZnO the wrong strongest line. They grow fast as a gap narrows, so any error in the gap shows in them, and a laser of 2.33 eV that is near the real gap, or above it, gives other strengths, by resonance.", "Its harmonic spectrum, by frozen waves, has a mode of 9i cm⁻¹ at q = (1/2, 0, 1/2), so the crystal may distort at 0 K, and all of this is for the undistorted structure."]}, "run_times": {"this_property": ["r²SCAN+rVV10 finite-difference Γ-point phonons with their ground state (6 atoms, 100 k-points): 23 s on 16 vCPUs (AMD EPYC).", "r²SCAN DFPT permittivity and Born charges with their ground state (6 atoms, 100 k-points, further k-points of its own for the field's response): 67 s on 4 vCPUs (AMD EPYC).", "r²SCAN DFPT Raman tensors and χ⁽²⁾ with their ground state (6 atoms, 108 k-points, 550-point k-mesh for the density and further k-points of its own for the field's response): 78 s on 16 vCPUs (AMD EPYC).", "Together these used 31 vCPU-minutes."]}}